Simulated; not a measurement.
{"formula": "CaMg(CO3)2", "space_group": "R-3", "property": "relaxed structure and ground state", "method": {"name": "B3LYP", "program": "dft", "in_general": "The crystal is relaxed with density functional theory in a plane-wave PAW code, using B3LYP, a hybrid functional that was fitted to molecules, with a fifth of exact exchange, with spin. DFT starts from a learned potential's guess (PET-MAD or PET-OMat) where that lies near the starting structure, and from the starting structure too where the guess goes far. A few collinear magnetic orders are tried wherever a moment survives, and the relaxation keeps the starting symmetry unless such an order lowers it. All this is at 0 K, for perfectly ordered crystals, without zero-point energy, spin–orbit coupling, a Hubbard U or long-range dispersion forces. Here r²SCAN relaxes each crystal first and searches its magnetic orders. B3LYP then relaxes it again on a coarser k-mesh, and its energy is corrected to the usual mesh by the change that r²SCAN shows between the two. In HSE06, where we tested it, that leaves an error of about 2 meV per atom in an insulator, and up to 20 in a metal. Where both functionals give a crystal no moments and a gap of over 0.15 eV, and r²SCAN shows that the coarser mesh displaces its structure, that is corrected in the same way."}, "values": {"volume_Å3_per_atom": 10.93, "density_g_per_cm3": 2.8, "formation_energy_eV_per_atom": -2.328, "band_gap_eV": 7.44, "least_direct_gap_eV": 7.91, "magnetic_order": "none"}, "structure": {"cell": {"a": 4.834, "c": 16.2}, "sites": [["Ca", "3a", 0, 0, 0], ["Mg", "3b", 0, 0, 0.5], ["C", "6c", 0, 0, 0.2426], ["O", "18f", 0.0347, 0.2811, 0.2436]], "relaxed_in": "B3LYP", "starting_structure": "a measured one from the Crystallography Open Database", "before_relaxation": {"space_group": "R-3", "cell": {"a": 4.807, "c": 16.002}, "sites": [["Ca", "3a", 0, 0, 0], ["Mg", "3b", 0, 0, 0.5], ["C", "6c", 0, 0, 0.2429], ["O", "18f", 0.0354, 0.2834, 0.2439]]}}, "measured": ["Measured at 297 K: a = 4.807 Å and c = 16.002 Å (Reeder and Markgraf, American Mineralogist 71, 795, 1986; COD 9001004). The relaxed volume is 2.4% larger. In the measured cell, the relaxed fractional coordinates put every atom within 0.02 Å of its measured place."], "notes_on_the_results": {"notes": ["Relaxed CaMg(CO₃)₂: space group R-3, 10 atoms in the primitive cell, 10.93 Å³ per atom, 2.80 g/cm³", "Neighbours: Ca has 6 O at 2.41 Å [CaO₆ octahedron]. Mg has 6 O at 2.10 Å [MgO₆ octahedron]. C has 3 O at 1.28 Å. O has 1 C at 1.28 Å, 1 Mg at 2.10 Å and 1 Ca at 2.41 Å. The shortest Ca–Mg distance is 3.88 Å.", "Formation energy: −2.328 eV per atom, from fcc Ca (space group Fm-3m), hcp Mg (space group P6_3/mmc), graphite (space group P6_3/mmc) and O₂ molecules.", "Magnetism: no moments.", "r²SCAN had relaxed the crystal to 10.64 Å³ per atom.", "Band gap (B3LYP): 7.44 eV, indirect, from a point near k = (0.58, −0.47, 0.11) to a point near k = (0, 0, 1.17). The least direct gap is 7.91 eV, at the zone-boundary point k = (0, 0.5, 1). On this structure r²SCAN's gap is 5.85 eV, and its least direct gap is 6.25 eV. Here k is in the reciprocal axes of the conventional cell."]}, "run_times": {"this_calculation": ["r²SCAN single point, 4 runs (10 atoms): from 6 s (32 k-points) to 36 s (432 k-points) on 4 vCPUs (Intel Xeon), summing to 74 s.", "r²SCAN relaxation (10 atoms, 98 k-points, 6 steps): 21 s on 4 vCPUs (Intel Xeon).", "B3LYP relaxation (10 atoms, 32 k-points, 6 steps): 52 s on 16 vCPUs (Intel Xeon).", "r²SCAN single point with band energies, 3 runs (10 atoms, 98 k-points): from 9 s (bands at 26 k-points) to 18 s (bands at 140 k-points) on 4 vCPUs (Intel Xeon), summing to 39 s.", "B3LYP single point with band energies (10 atoms, 4×4×4 k-mesh, bands at 4 k-points): 37 s on 16 vCPUs (Intel Xeon).", "Together these used 33 vCPU-minutes."]}}